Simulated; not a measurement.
{"property": "hyperfine couplings of a paramagnetic defect, as ESR and ENDOR would see them", "host": "α-quartz SiO₂", "formula": "SiO2", "defect": "Fe on a site of Si", "symbol": "Fe_Si", "charge": 0, "spin_S": "2", "method": "Every coupling is calculated by DFT, and not measured, in the plane-wave PAW program VASP 6.6.1 (a patched build), with the tensors as in Szász, Hornos, Marsman and Gali (Phys. Rev. B 88, 075202). Each is under its method's name: the screened hybrid HSE06; DD-PBE0, an unscreened hybrid with a share of 1/ε∞ = 0.417 of exact exchange (with ε∞ from r²SCAN in our DFT code); the meta-GGA r²SCAN; or the GGA PBEsol. With less exact exchange a trapped carrier tends to spread further. The cell has 144 sites, on r²SCAN's lattice from our DFT code, with the Γ point alone, a cutoff of 400 eV and the PAW files Fe_pv, O and Si_GW. The starting structure and the spin came from an earlier search over sites, shapes and spins, in r²SCAN and HSE06 in our DFT code. HSE06 relaxed it at that spin, aiming at forces under 0.05 eV/Å. Each method was then made self-consistent at that one structure and spin, from HSE06's orbitals. The contact term includes VASP's perturbative term for the core's polarisation at Fe and O, which VASP finds with a GGA's potential in every method. It leaves out the frozen core's polarisation at Si. No zero-field splitting is given, since this method can't give one for spins on heavier atoms or on separate anions. The calculation is scalar-relativistic, with no spin–orbit coupling, and so has no g shift and no orbital term. It has no vibrations either. Nuclear spins, moments and abundances are from EasySpin's table, after Stone (IAEA INDC(NDS)-0658 and 0650).", "lab_check": "For transition-metal guests' own nuclei, the method missed its check against 28 measured couplings: HSE06's median error in a coupling's size was 39%, with 8 within 30%. DD-PBE0's was 39%, r²SCAN's 51% and PBEsol's 48%. Even the 16 d³ and d⁵ ions of V to Fe, which have little orbital moment, were all too small in size in HSE06, by 30 to 57%. The 5 d⁷ and d⁸ ions of Co, Ni and Cu, whose orbital term is left out, were all too large, by 15 to 216%. For nuclei other than transition-metal guests' own, the method passed its check against 73 measured couplings of 45 centres: HSE06's median error in a coupling's size was 7%, with 65 within 30%. DD-PBE0's was 7%, r²SCAN's 10% and PBEsol's 19%. HSE06's median error in 16 measured quadrupole couplings' sizes was 8%, and 58 of 71 centres had the point group of their source's model. Signs weren't checked, and many of the measured values were read from abstracts or from others' tables. Another 8 measured centres have no finished calculation.", "known_error": "In tests in HSE06 on a few centres, the largest coupling of the atom with the most spin changed by up to 7% in a cell twice as large (5 centres, in SiC, AlN, Si₃N₄ and HfO₂), by up to 3% with a higher cutoff and finer grids (9 centres), and by under 1% when relaxed further (10). In the first two of those tests, weaker couplings changed by up to 11% and 6%. All of those were at the Γ point. For five more centres in smaller cells of InGaZnO₄, In₂O₃ and ZnO, three of them at a mean-value point, the higher cutoff and finer grids changed none by over 4%. In narrower gaps the spin reaches further, and the errors are larger: for Se⁺ in Si, in PBEsol, 512 sites on a mesh changed the nearest Si's coupling by about 20%, and a weaker one by over a factor of two. Each PAW file was tested on a few small radicals or free ions, against all-electron X2C in PySCF in the same functional, with the coupling's operator by our own code. Each isotope below has VASP's error in a for the worst test with s-like spin, and for the worst with pure p or d spin, whose a comes from polarisation alone, where there was such a test. Those errors are percentages of the all-electron HSE06 value, and a positive one lies on the side away from zero. With p or d spin, much of r²SCAN's and PBEsol's difference from HSE06 in a is this error in the core's treatment, so b and the atoms' spins compare the functionals more fairly. The field gradients weren't tested in that way. Quadrupole couplings of B, Zn, Ga, Ge and In may be somewhat off. Searching 47 defects again, with three times the random moves, found a state that was over 0.1 eV lower at 5 of their 154 stable charges (3%), all in oxides.", "definitions": "Couplings are for H = S·A·I, with the state's whole spin S, and include the sign of the isotope's magnetic moment. The isotropic part a is the contact term. The axial part b is half of the dipolar principal value of largest size, so an axial tensor has a + 2b along its axis and a − b across it. At g = 2, 28.0 MHz splits a line by 1 mT. Vzz is the electric field gradient's principal value of largest size, and η is |Vxx − Vyy|/|Vzz|. In the methods other than HSE06, b and Vzz are from the principal values whose axes lie nearest to HSE06's. An atom's spin is the net spin, in electrons, of all the space that is nearer to it than to any other atom, so a vacancy's is shared among its neighbours. The parts by angular momentum are those within its PAW sphere, which misses much of a diffuse orbital and can take in some of a neighbour's. Places are in Å from the defect's middle. They and the axes are in the Cartesian frame of the primitive cell below. A small v is a vacancy.", "notes": ["Spin lies in the d shell of Fe. Except in high-spin d⁵ and octahedral d³, the missing orbital term can change its couplings by up to a factor of three, or even their sign."], "structure_in_HSE06": {"in_words": "One Fe lies on a 4-fold site of Si, with 4 O at 1.74 to 1.76 Å.", "atoms_as_element_x_y_z_spin": ["Fe 0.00 0.00 0.00 3.46", "O -0.82 1.41 -0.60 0.11", "O 1.63 0.02 0.59 0.11", "O 0.08 -1.07 -1.39 0.13", "O -0.95 -0.47 1.40 0.13"]}, "spin_on_all_atoms_by_element": {"HSE06": {"Fe": 3.46, "O": 0.49, "Si": 0.05}, "DD-PBE0": {"Fe": 3.7, "O": 0.26, "Si": 0.04}, "r²SCAN": {"Fe": 3.31, "O": 0.63, "Si": 0.06}, "PBEsol": {"Fe": 3.12, "O": 0.81, "Si": 0.07}}, "isotopes": {"⁵⁷Fe": {"I": "1/2", "γ/2π_MHz/T": 1.379, "natural_abundance_percent": 2.119, "tests_on_radicals": {"with pure d spin": {"all_electron_a_in_HSE06_MHz": -40.0, "VASP's_error_percent": {"HSE06": -3, "r²SCAN": 23, "PBEsol": 2}}}}, "¹⁷O": {"I": "5/2", "γ/2π_MHz/T": -5.774, "Q_barn": -0.0256, "natural_abundance_percent": 0.038, "tests_on_radicals": {"with s-like spin": {"all_electron_a_in_HSE06_MHz": -275, "VASP's_error_percent": {"HSE06": 3, "r²SCAN": 15, "PBEsol": 6}}, "with pure p spin": {"all_electron_a_in_HSE06_MHz": -58.8, "VASP's_error_percent": {"HSE06": 5, "r²SCAN": 69, "PBEsol": 19}}, "VASP's_error_in_b_in_HSE06_percent": 2}}, "²⁹Si": {"I": "1/2", "γ/2π_MHz/T": -8.465, "natural_abundance_percent": 4.6832, "tests_on_radicals": {"with s-like spin": {"all_electron_a_in_HSE06_MHz": -416, "VASP's_error_percent": {"HSE06": 1, "r²SCAN": -5, "PBEsol": 2}}, "with pure p spin": {"all_electron_a_in_HSE06_MHz": -145, "VASP's_error_percent": {"HSE06": 3, "r²SCAN": -15, "PBEsol": 8}}, "VASP's_error_in_b_in_HSE06_percent": -1}}}, "about_the_shells": "No symmetry was imposed on the runs. The approximate point group has those of the crystal's operations that keep the nearby atoms within 0.07 Å (0.2 Å in a flexible network, if its bonds match), and the main spins and their couplings within 15%, in HSE06 or on a mesh if one was run. Spins and tensors are averaged over it, since the supercell and its k-point often have less symmetry than the defect. Where they split like nuclei by more than that, the group found is too low. A shell is the nuclei of one element that lie about as far from the defect's middle and whose principal values match within about 5% of the largest, by symmetry or by chance. Its values are their mean, and its place, neighbours and axis are those of one of them. Only the defect's own atoms, those with the most spin and the most strongly coupled are given, and none that lies nearly as close to the defect's image in the next cell. The values are for one frozen structure, whose spin can be gathered on fewer atoms than ESR finds. A real centre that hops or tunnels between like distortions shows their average, and one on another of the host's sites may differ.", "approximate_point_group": "C2", "shells": [{"nucleus": "⁵⁷Fe", "count": 1, "role": "the defect's own and the one with the most spin in HSE06", "place_Å": "0.00 0.00 0.00", "neighbours": "4 O at 1.74 to 1.76 Å", "spin_on_each_atom": {"HSE06": 3.46, "DD-PBE0": 3.7, "r²SCAN": 3.314, "PBEsol": 3.115}, "spin_in_its_sphere_in_HSE06": {"s": 0.014, "p": 0.063, "d": 3.34}, "isotropic_a_MHz": {"HSE06": -15.6, "DD-PBE0": -16.9, "r²SCAN": -12.8, "PBEsol": -12.5}, "core's_part_of_a_in_HSE06_MHz": -28.6, "axial_b_MHz": {"HSE06": 3.1, "DD-PBE0": 2.73, "r²SCAN": 3.14, "PBEsol": 3.25}, "principal_values_in_HSE06_MHz": [-19.6, -17.8, -9.37], "axis_of_b_in_HSE06": "0.50 0.87 0.00"}, {"nucleus": "¹⁷O", "count": 2, "place_Å": "-0.82 1.41 -0.60", "from_the_nearest_atom_with_the_most_spin_Å": 1.74, "neighbours": "1 Si at 1.62 Å and 1 Fe at 1.74 Å", "spin_on_each_atom": {"HSE06": 0.105, "DD-PBE0": 0.045, "r²SCAN": 0.14, "PBEsol": 0.182}, "spin_in_its_sphere_in_HSE06": {"s": 0.008, "p": 0.072}, "isotropic_a_MHz": {"HSE06": -17.9, "DD-PBE0": -17.4, "r²SCAN": -20.3, "PBEsol": -17.0}, "core's_part_of_a_in_HSE06_MHz": 3.14, "axial_b_MHz": {"HSE06": 4.82, "DD-PBE0": 5.91, "r²SCAN": 4.34, "PBEsol": 3.81}, "principal_values_in_HSE06_MHz": [-25.5, -19.9, -8.24], "axis_of_b_in_HSE06": "0.24 0.97 0.03", "quadrupole_coupling_eQVzz/h_MHz": {"HSE06": -4.84, "DD-PBE0": -5.23, "r²SCAN": -4.39, "PBEsol": -4.17}, "η_in_HSE06": 0.6}, {"nucleus": "¹⁷O", "count": 2, "place_Å": "0.08 -1.07 -1.39", "from_the_nearest_atom_with_the_most_spin_Å": 1.76, "neighbours": "1 Si at 1.62 Å and 1 Fe at 1.76 Å", "spin_on_each_atom": {"HSE06": 0.129, "DD-PBE0": 0.081, "r²SCAN": 0.159, "PBEsol": 0.194}, "spin_in_its_sphere_in_HSE06": {"s": 0.008, "p": 0.096}, "isotropic_a_MHz": {"HSE06": -16.3, "DD-PBE0": -16.3, "r²SCAN": -18.9, "PBEsol": -15.1}, "core's_part_of_a_in_HSE06_MHz": 4.14, "axial_b_MHz": {"HSE06": -3.85, "DD-PBE0": -3.92, "r²SCAN": -3.91, "PBEsol": -3.7}, "principal_values_in_HSE06_MHz": [-24.0, -15.9, -9.03], "quadrupole_coupling_eQVzz/h_MHz": {"HSE06": -4.68, "DD-PBE0": -4.98, "r²SCAN": -4.24, "PBEsol": -4.09}, "η_in_HSE06": 0.39}, {"nucleus": "²⁹Si", "count": 2, "place_Å": "-1.63 2.02 -1.87", "from_the_nearest_atom_with_the_most_spin_Å": 3.2, "neighbours": "4 O at 1.60 to 1.62 Å", "spin_on_each_atom": {"HSE06": 0.014, "DD-PBE0": 0.012, "r²SCAN": 0.015, "PBEsol": 0.018}, "spin_in_its_sphere_in_HSE06": {"s": 0.004, "p": 0.007, "d": 0.004}, "isotropic_a_MHz": {"HSE06": -8.51, "DD-PBE0": -7.89, "r²SCAN": -9.51, "PBEsol": -10.6}, "axial_b_MHz": {"HSE06": -0.99, "DD-PBE0": -0.92, "r²SCAN": -1.04, "PBEsol": -1.08}, "principal_values_in_HSE06_MHz": [-10.5, -7.58, -7.46], "axis_of_b_in_HSE06": "0.47 -0.53 0.71"}, {"nucleus": "²⁹Si", "count": 2, "place_Å": "1.04 -2.29 -1.87", "from_the_nearest_atom_with_the_most_spin_Å": 3.13, "neighbours": "4 O at 1.61 to 1.62 Å", "spin_on_each_atom": {"HSE06": 0.012, "DD-PBE0": 0.01, "r²SCAN": 0.013, "PBEsol": 0.017}, "spin_in_its_sphere_in_HSE06": {"s": 0.003, "p": 0.006, "d": 0.004}, "isotropic_a_MHz": {"HSE06": -6.23, "DD-PBE0": -5.63, "r²SCAN": -6.97, "PBEsol": -8.15}, "axial_b_MHz": {"HSE06": -0.89, "DD-PBE0": -0.84, "r²SCAN": -0.92, "PBEsol": -0.95}, "principal_values_in_HSE06_MHz": [-8.0, -5.48, -5.2], "axis_of_b_in_HSE06": "-0.44 0.78 0.44"}, {"nucleus": "¹⁷O", "count": 2, "place_Å": "2.03 -1.74 -3.02", "from_the_nearest_atom_with_the_most_spin_Å": 4.03, "neighbours": "2 Si at 1.61 Å", "spin_on_each_atom": {"HSE06": 0.006, "DD-PBE0": 0.004, "r²SCAN": 0.008, "PBEsol": 0.01}, "spin_in_its_sphere_in_HSE06": {"p": 0.005}, "isotropic_a_MHz": {"HSE06": -0.34, "DD-PBE0": -0.32, "r²SCAN": -0.52, "PBEsol": -0.41}, "core's_part_of_a_in_HSE06_MHz": 0.23, "axial_b_MHz": {"HSE06": -0.41, "DD-PBE0": -0.35, "r²SCAN": -0.48, "PBEsol": -0.52}, "principal_values_in_HSE06_MHz": [-1.15, 0.1, 0.03], "axis_of_b_in_HSE06": "0.68 -0.42 -0.60", "quadrupole_coupling_eQVzz/h_MHz": {"HSE06": -5.17, "DD-PBE0": -5.27, "r²SCAN": -4.92, "PBEsol": -4.89}, "η_in_HSE06": 0.28}, {"nucleus": "¹⁷O", "count": 2, "place_Å": "-3.44 0.20 0.65", "from_the_nearest_atom_with_the_most_spin_Å": 3.51, "neighbours": "2 Si at 1.61 to 1.62 Å", "spin_on_each_atom": {"HSE06": 0.001, "DD-PBE0": 0.001, "r²SCAN": 0.002, "PBEsol": 0.004}, "spin_in_its_sphere_in_HSE06": {"p": 0.001}, "isotropic_a_MHz": {"HSE06": -0.44, "DD-PBE0": -0.31, "r²SCAN": -0.57, "PBEsol": -0.8}, "core's_part_of_a_in_HSE06_MHz": 0.04, "axial_b_MHz": {"HSE06": -0.28, "DD-PBE0": -0.27, "r²SCAN": -0.29, "PBEsol": -0.31}, "principal_values_in_HSE06_MHz": [-1.0, -0.18, -0.15], "axis_of_b_in_HSE06": "0.99 -0.06 -0.13", "quadrupole_coupling_eQVzz/h_MHz": {"HSE06": -5.5, "DD-PBE0": -5.59, "r²SCAN": -5.25, "PBEsol": -5.22}, "η_in_HSE06": 0.18}, {"nucleus": "¹⁷O", "count": 2, "place_Å": "-0.58 2.60 -2.95", "from_the_nearest_atom_with_the_most_spin_Å": 3.97, "neighbours": "2 Si at 1.61 Å", "spin_on_each_atom": {"HSE06": 0.001, "DD-PBE0": 0.0, "r²SCAN": 0.002, "PBEsol": 0.004}, "isotropic_a_MHz": {"HSE06": -0.48, "DD-PBE0": -0.35, "r²SCAN": -0.62, "PBEsol": -0.77}, "core's_part_of_a_in_HSE06_MHz": 0.01, "axial_b_MHz": {"HSE06": -0.24, "DD-PBE0": -0.21, "r²SCAN": -0.27, "PBEsol": -0.31}, "principal_values_in_HSE06_MHz": [-0.95, -0.31, -0.17], "axis_of_b_in_HSE06": "-0.12 0.70 -0.70", "quadrupole_coupling_eQVzz/h_MHz": {"HSE06": -5.35, "DD-PBE0": -5.44, "r²SCAN": -5.09, "PBEsol": -5.07}, "η_in_HSE06": 0.2}], "agreement_between_methods": {"about": "Each is against HSE06. The overlap is 1 − Σ|s − s′|/Σ(|s| + |s′|) over all atoms, and is 1 where their spins are the same. The counts and the mean are over the shells above that have a principal value of 5 MHz or more in HSE06, and the mean is of the changes' sizes, in the principal value whose axis lies nearest to that of HSE06's largest.", "DD-PBE0": {"overlap_of_the_atoms'_spins": 0.94, "shells_with_the_same_sign_of_a": "5 of 5", "same_strongest_shell": true, "mean_change_in_the_largest_principal_value_percent": 4}, "r²SCAN": {"overlap_of_the_atoms'_spins": 0.96, "shells_with_the_same_sign_of_a": "5 of 5", "same_strongest_shell": true, "mean_change_in_the_largest_principal_value_percent": 11}, "PBEsol": {"overlap_of_the_atoms'_spins": 0.91, "shells_with_the_same_sign_of_a": "5 of 5", "same_strongest_shell": true, "mean_change_in_the_largest_principal_value_percent": 15}}, "host_crystal": {"space_group": "P3_221", "primitive_cell_Å": ["4.9192 0.0000 0.0000", "-2.4596 4.2602 0.0000", "0.0000 0.0000 5.4160"], "supercell_matrix": [[-2, 1, 0], [-2, -3, 0], [2, 1, 2]], "nearest_image_Å": 13}, "run_times": ["a rough start in PBEsol or PBEsol+U, an HSE06 relaxation, and the couplings in HSE06 and then in the three other methods, in VASP (144 atoms): 9,521 s on 16 vCPUs (AMD EPYC)."]}